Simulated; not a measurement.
{"subject": "A step of wet etching: the Si–H bond of Si(SiH₃)(SnH₃)(OH)–H, attacked in water by OH⁻, with 3 further water molecules", "context": "The cluster is a free molecule that stands for one site of SiGeSn, with no lattice to hold it. The etchant is met in TMAH, KOH and ammonia baths. Clusters and etchants are crossed systematically, so this needn't be a workable etch, and one step's rate isn't a film's etch rate.", "cluster_smiles": "O[Si:1]([SiH3])([SnH3])[H:2]", "etchant_smiles": "[OH-:3]", "numbered_atoms": "1 is the centre, 2 leaves it, and 3 or an atom like it attacks. Protons on N, O, S and halogens are free to move, so the names are of the starting forms.", "total_charge": -1, "method": {"search": "A learned potential (OrbMol-v2), with a correction for the solvent that we fitted to DFT, searched at random for the complexes, intermediates and saddles, with protons passing directly or by way of the other molecules. It kept only paths on which the named etchant breaks the named bond, though a water may bind the centre too, and which leave the cluster's other bonds whole. So an attack by another of the molecules, on another bond or on a capping group may be faster. Most of that search ran on a quicker network that we taught to copy the potential, which then refined the lowest. All structures are closed shells, so no path by way of radicals, or of the solid's own electrons and holes, was searched.", "structures_and_vibrations": "B3LYP-D4 in PySCF, in a C-PCM continuum of water with SMD's radii (but at least 2 Å for metals), then converged the lowest candidates, followed each saddle downhill to both its ends by relaxations in short steps, and gave the vibrations, by differences of its forces. Its basis is def2-SVP on H to F, and def2-TZVP on heavier atoms without the main groups' f functions, with diffuse functions on N, chalcogens and halogens. Every structure, vibration and energy here is from DFT or beyond. ", "energies": "Final energies are single points by PySCF, in the def2-TZVPD basis with density fitting, in SMD's continuum of water at 25 °C, with SMD18's radii for Br and I and at least 2 Å for each metal. Elements past Kr have def2's scalar-relativistic core potentials, and there is no other relativity, no spin–orbit coupling and no counterpoise correction. The second continuum is C-PCM, with 1.2 times the van der Waals radii (1.32 Å for H, and at least 2.4 Å for metals) and no surface tensions. The values in a vacuum are on the same structures. There most ions with two or more negative charges don't bind their last electrons, which only the basis holds in. CCSD(T) is a composite estimate of its basis limit in a vacuum, with ωB97M-V's solvation energy added: Hartree–Fock in quadruple zeta, MP2's correlation extrapolated from triple and quadruple zeta (both by PySCF), and Psi4's DLPNO-CCSD(T) less its local MP2 in triple zeta, with its normal cut-offs, but for a tight one on pairs and looser ones on triples. The bases are jun-cc-pV(n+d)Z for H, B to F and Al to Cl, cc-pwCVnZ for the d block, and aug-cc-pwCVnZ less its highest diffuse shell for the heavier p block, with core potentials from Cu on. The d block's outer cores and the heavier p block's d shells are correlated, and other cores are frozen. On 14 small reactions of ours, the local approximation was 0.014 eV (0.6% of their mean size) from canonical CCSD(T) on average, and at most 0.04 eV (3%), and bound every complex a little too weakly.", "charges_and_bond_orders": "Charges, Wiberg's bond orders (both in intrinsic atomic orbitals) and frontier levels are ωB97M-V's in SMD. Atoms are numbered by their lines in that point's own structure, and angles are in degrees.", "free_energies": "A free energy adds to each method's energy the zero-point and thermal terms of a rigid rotor and harmonic oscillator, with Grimme's free-rotor entropy for soft modes, at 1 mol/L. Each state is the lowest arrangement that was found for it, with no symmetry number or entropy of conformers, so values are for one bond. Changes of conformer and of hydrogen bonds, the moves of protons away from an intermediate's centre or within the reactants' and products' complexes, and a metal's uptake of water are all taken to be fast.", "barriers_and_rates": "The barrier is the largest rise in free energy along the path, from the separate reactants, their complex, or any intermediate that is reached before that rise's top. B3LYP-D4, with estimated thermal terms, judges which minima off the path are so reached. But where such a minimum seemed deep enough to raise the barrier, and its way in lay within about 30 kJ/mol of that top, ωB97M-V at 25 °C settles it for all methods. Every method's barrier is along the path that is lowest by ωB97M-V, which needn't be its own lowest. Rates are Eyring's, with no tunnelling or recrossing. The continuum is that of pure water at 25 °C at every temperature, which is a rough stand-in for a hot or concentrated bath, and its own entropy is counted in the energy. Bringing molecules together costs a gas's entropy here, so a barrier from the separate reactants probably grows too fast with temperature, by roughly 15 kJ/mol in 100 K, and these rates give no reliable activation energy."}, "known_errors": "These calculations missed their check against measurements, in every method. On 31 measured rates of molecules in water, ωB97M-V's barriers are 13 kJ/mol (17%) off on average, which is over a hundredfold in rate. It orders 49 of 53 clearly different pairs of molecules' rates rightly, but its differences are about as far off as the measured ones are large. Against 19 etch rates of Si, Ge and their compounds, each taken as one site's barrier, it's 27 kJ/mol (30%) off, and orders only 16 of 21 clear pairs rightly, so it doesn't predict selectivities. Its 22 activation energies are 30 kJ/mol (51%) too low on average. No molecule tested an oxidation, fluoride's attack on Si, or any bond of Si or Ge but Si–O, and nothing tested HfO₂, ZrO₂, a low-k film or any III–V compound but AlN. For Si–Si and Si–H bonds, ωB97M-V's barriers are 4 kJ/mol (5%) off on average against five etch rates of silicon, in baths with no oxidant. Water's own path also runs in such a bath, so a barrier above water's doesn't mean that this etchant slows the step. In our own tests, three new searches in place of the one, with an earlier and less thorough way of following them up, moved 102 barriers by 4 kJ/mol (6%) on average, 13 of them by over 10, and by at most 26. Converging and vibrating the structures again in a triple-zeta basis on every atom moved 21 smaller cases' barriers by 1.2 kJ/mol (1.4%) on average, and by at most 4. The forces leave out the grid's response. Adding it, on a finer grid, moved 34 structures' free energies by 0.3 kJ/mol on average (0.4% of a typical barrier), and by at most 3.", "separate_reactants": {"about": "The zero of every level is the cluster alone at 1 mol/L, and the etchant together with its waters at 1 mol/L, each in the continuum.", "cluster": {"centre": "Si2", "centre's_charge": 0.63, "centre's_neighbours": [{"atoms": "Si2–H6", "group": "H, which leaves", "length_ang": 1.486, "bond_order": 0.93, "charge": -0.14}, {"atoms": "Si2–O1", "group": "OH", "length_ang": 1.676, "bond_order": 0.74, "charge": -0.91, "hydrogen_bonds_accepted": 0, "angle_from_the_leaving_atom": 104}, {"atoms": "Si2–Si3", "group": "SiH₃", "length_ang": 2.353, "bond_order": 0.96, "charge": 0.35, "angle_from_the_leaving_atom": 110}, {"atoms": "Si2–Sn4", "group": "SnH₃", "length_ang": 2.593, "bond_order": 0.93, "charge": 0.49, "angle_from_the_leaving_atom": 109}], "highest_filled_eV": -8.923, "lowest_empty_eV": 0.758}, "etchant_with_its_waters": {"molecules": "OH⁻ + 3 H₂O", "highest_filled_eV": -9.85}}, "mechanism": "associative: the centre takes a new group, and the bond breaks afterwards", "lowest_path_found": [{"point": "the reactants' complex", "molecules": "Si₂SnH₇O⁻ + 4 H₂O", "free_energy_at_25_C_kJ_per_mol": {"ωB97M-V": -17.6, "PBE0-D3(BJ)": -19.0, "r²SCAN-D4": -22.0, "LC-ωPBE-D3(BJ)": -13.0, "ωB97M-V in C-PCM": -18.1}, "energy_without_thermal_terms_by_ωB97M-V_kJ_per_mol": -81.6, "centre": "Si2", "centre's_charge": 0.68, "centre's_neighbours": [{"atoms": "Si2–H5", "group": "H, which leaves", "length_ang": 1.5, "bond_order": 0.88, "charge": -0.18}, {"atoms": "Si2–O1", "group": "O", "length_ang": 1.615, "bond_order": 0.9, "charge": -1.03, "hydrogen_bonds_accepted": 3, "angle_from_the_leaving_atom": 113}, {"atoms": "Si2–Si3", "group": "SiH₃", "length_ang": 2.357, "bond_order": 0.94, "charge": 0.32, "angle_from_the_leaving_atom": 107}, {"atoms": "Si2–Sn4", "group": "SnH₃", "length_ang": 2.604, "bond_order": 0.91, "charge": 0.41, "angle_from_the_leaving_atom": 105}], "imaginary_modes_counted_as_real_per_cm": ["4i"]}, {"point": "saddle 1", "what": "Between the two ends of its descents, Si2–O9 forms.", "unstable_mode_per_cm": "94i", "that_mode_mostly_changes": ["Si2–O9"], "free_energy_at_25_C_kJ_per_mol": {"ωB97M-V": 33.1, "PBE0-D3(BJ)": 38.7, "r²SCAN-D4": 31.1, "LC-ωPBE-D3(BJ)": 40.8, "ωB97M-V in C-PCM": 28.3}, "energy_without_thermal_terms_by_ωB97M-V_kJ_per_mol": -42.9, "centre": "Si2", "centre's_charge": 0.67, "centre's_neighbours": [{"atoms": "Si2–H5", "group": "H, which leaves", "length_ang": 1.508, "bond_order": 0.85, "charge": -0.21}, {"atoms": "Si2–O1", "group": "OH", "length_ang": 1.679, "bond_order": 0.73, "charge": -0.9, "hydrogen_bonds_accepted": 0, "angle_from_the_leaving_atom": 97}, {"atoms": "Si2–Si3", "group": "SiH₃", "length_ang": 2.34, "bond_order": 0.95, "charge": 0.35, "angle_from_the_leaving_atom": 105}, {"atoms": "Si2–Sn4", "group": "SnH₃", "length_ang": 2.576, "bond_order": 0.93, "charge": 0.46, "angle_from_the_leaving_atom": 104}, {"atoms": "Si2–O9", "group": "OH", "length_ang": 2.483, "bond_order": 0.14, "charge": -0.92, "hydrogen_bonds_accepted": 2, "angle_from_the_leaving_atom": 175}]}, {"point": "intermediate 1", "what": "an adduct", "molecules": "Si₂SnH₉O₂⁻ + 3 H₂O", "free_energy_at_25_C_kJ_per_mol": {"ωB97M-V": 10.4, "PBE0-D3(BJ)": 15.4, "r²SCAN-D4": 7.7, "LC-ωPBE-D3(BJ)": 22.3, "ωB97M-V in C-PCM": 0.7}, "energy_without_thermal_terms_by_ωB97M-V_kJ_per_mol": -65.5, "centre": "Si2", "centre's_charge": 0.81, "centre's_neighbours": [{"atoms": "Si2–H5", "group": "H, which leaves", "length_ang": 1.551, "bond_order": 0.75, "charge": -0.28}, {"atoms": "Si2–O1", "group": "OH", "length_ang": 1.699, "bond_order": 0.69, "charge": -0.93, "hydrogen_bonds_accepted": 0, "angle_from_the_leaving_atom": 88}, {"atoms": "Si2–Si3", "group": "SiH₃", "length_ang": 2.363, "bond_order": 0.91, "charge": 0.29, "angle_from_the_leaving_atom": 90}, {"atoms": "Si2–Sn4", "group": "SnH₃", "length_ang": 2.63, "bond_order": 0.86, "charge": 0.34, "angle_from_the_leaving_atom": 89}, {"atoms": "Si2–O9", "group": "OH", "length_ang": 1.849, "bond_order": 0.43, "charge": -0.86, "hydrogen_bonds_accepted": 2, "angle_from_the_leaving_atom": 176}]}, {"point": "saddle 2", "what": "Between the two ends of its descents, Si2–H5 breaks.", "unstable_mode_per_cm": "118i", "that_mode_mostly_changes": ["Si2–H5"], "free_energy_at_25_C_kJ_per_mol": {"ωB97M-V": 37.7, "PBE0-D3(BJ)": 41.9, "r²SCAN-D4": 33.4, "LC-ωPBE-D3(BJ)": 46.8, "ωB97M-V in C-PCM": 26.7}, "energy_without_thermal_terms_by_ωB97M-V_kJ_per_mol": -23.9, "centre": "Si2", "centre's_charge": 1.02, "centre's_neighbours": [{"atoms": "Si2–H5", "group": "H, which leaves", "length_ang": 3.339, "bond_order": 0, "charge": -0.64}, {"atoms": "Si2–O1", "group": "OH", "length_ang": 1.665, "bond_order": 0.72, "charge": -0.91, "hydrogen_bonds_accepted": 1, "angle_from_the_leaving_atom": 82}, {"atoms": "Si2–Si3", "group": "SiH₃", "length_ang": 2.358, "bond_order": 0.94, "charge": 0.34, "angle_from_the_leaving_atom": 70}, {"atoms": "Si2–Sn4", "group": "SnH₃", "length_ang": 2.596, "bond_order": 0.89, "charge": 0.37, "angle_from_the_leaving_atom": 68}, {"atoms": "Si2–O6", "group": "OH", "length_ang": 1.656, "bond_order": 0.78, "charge": -0.92, "hydrogen_bonds_accepted": 0, "angle_from_the_leaving_atom": 172}]}, {"point": "intermediate 2", "what": "an intermediate with the bond broken and a new group on the centre", "molecules": "Si₂SnH₈O₂ + H⁻ + 3 H₂O", "free_energy_at_25_C_kJ_per_mol": {"ωB97M-V": 21.3, "PBE0-D3(BJ)": 17.3, "r²SCAN-D4": 9.6, "LC-ωPBE-D3(BJ)": 28.2, "ωB97M-V in C-PCM": 15.0}, "energy_without_thermal_terms_by_ωB97M-V_kJ_per_mol": -34.2, "centre": "Si2", "centre's_charge": 1.03, "centre's_neighbours": [{"atoms": "Si2–H5", "group": "H, which leaves", "length_ang": 3.498, "bond_order": 0, "charge": -0.5}, {"atoms": "Si2–O1", "group": "OH", "length_ang": 1.64, "bond_order": 0.81, "charge": -0.95, "hydrogen_bonds_accepted": 0, "angle_from_the_leaving_atom": 35}, {"atoms": "Si2–Si3", "group": "SiH₃", "length_ang": 2.349, "bond_order": 0.95, "charge": 0.34, "angle_from_the_leaving_atom": 140}, {"atoms": "Si2–Sn4", "group": "SnH₃", "length_ang": 2.605, "bond_order": 0.88, "charge": 0.38, "angle_from_the_leaving_atom": 84}, {"atoms": "Si2–O6", "group": "OH", "length_ang": 1.654, "bond_order": 0.76, "charge": -0.94, "hydrogen_bonds_accepted": 0, "angle_from_the_leaving_atom": 104}], "imaginary_modes_counted_as_real_per_cm": ["21i"]}, {"point": "saddle 3", "what": "Between the two ends of its descents, H10 moves from O1 to H5.", "unstable_mode_per_cm": "1059i", "that_mode_mostly_changes": ["H5–H10", "O1–H10"], "free_energy_at_25_C_kJ_per_mol": {"ωB97M-V": 17.3, "PBE0-D3(BJ)": 12.8, "r²SCAN-D4": 2.7, "LC-ωPBE-D3(BJ)": 24.3, "ωB97M-V in C-PCM": 13.5}, "energy_without_thermal_terms_by_ωB97M-V_kJ_per_mol": -34.1, "note": "By ωB97M-V, with the thermal terms, it lies under a neighbouring minimum, and so is no barrier from that side.", "centre": "Si2", "centre's_charge": 1.04, "centre's_neighbours": [{"atoms": "Si2–H5", "group": "H, which leaves", "length_ang": 3.342, "bond_order": 0, "charge": -0.42}, {"atoms": "Si2–O1", "group": "OH", "length_ang": 1.625, "bond_order": 0.86, "charge": -1.0, "hydrogen_bonds_accepted": 0, "angle_from_the_leaving_atom": 36}, {"atoms": "Si2–Si3", "group": "SiH₃", "length_ang": 2.35, "bond_order": 0.94, "charge": 0.33, "angle_from_the_leaving_atom": 138}, {"atoms": "Si2–Sn4", "group": "SnH₃", "length_ang": 2.608, "bond_order": 0.87, "charge": 0.35, "angle_from_the_leaving_atom": 77}, {"atoms": "Si2–O6", "group": "OH", "length_ang": 1.662, "bond_order": 0.74, "charge": -0.94, "hydrogen_bonds_accepted": 0, "angle_from_the_leaving_atom": 112}], "other_changing_bonds": [{"atoms": "O1–H10", "length_ang": 1.162, "bond_order": 0.46}, {"atoms": "H5–H10", "length_ang": 1.085, "bond_order": 0.41}]}, {"point": "the products' complex", "molecules": "Si₂SnH₇O₂⁻ + H₂ + 3 H₂O", "free_energy_at_25_C_kJ_per_mol": {"ωB97M-V": -84.1, "PBE0-D3(BJ)": -75.6, "r²SCAN-D4": -89.1, "LC-ωPBE-D3(BJ)": -74.4, "ωB97M-V in C-PCM": -87.8}, "energy_without_thermal_terms_by_ωB97M-V_kJ_per_mol": -132.7, "centre": "Si2", "centre's_charge": 1.07, "centre's_neighbours": [{"atoms": "Si2–H5", "group": "H₂, which leaves", "length_ang": 5.105, "bond_order": 0, "charge": 0.01}, {"atoms": "Si2–O1", "group": "OH", "length_ang": 1.672, "bond_order": 0.73, "charge": -0.94, "hydrogen_bonds_accepted": 0}, {"atoms": "Si2–Si3", "group": "SiH₃", "length_ang": 2.356, "bond_order": 0.91, "charge": 0.31}, {"atoms": "Si2–Sn4", "group": "SnH₃", "length_ang": 2.622, "bond_order": 0.83, "charge": 0.31}, {"atoms": "Si2–O6", "group": "O", "length_ang": 1.6, "bond_order": 0.95, "charge": -1.08, "hydrogen_bonds_accepted": 2}], "imaginary_modes_counted_as_real_per_cm": ["58i"]}], "barrier": {"at_25_C_kJ_per_mol": {"ωB97M-V": 55.3, "PBE0-D3(BJ)": 60.9, "r²SCAN-D4": 55.4, "LC-ωPBE-D3(BJ)": 59.8, "ωB97M-V in C-PCM": 46.4}, "range_over_the_methods_kJ_per_mol": 14.5, "that_range_as_percent_of_ωB97M-V's_barrier": 26, "by_ωB97M-V_it_runs": "from the reactants' complex to saddle 2", "its_parts_by_ωB97M-V_kJ_per_mol": {"energy_in_a_vacuum": 73.1, "the_continuum": -15.4, "zero_point_energy": -10.8, "thermal_enthalpy": -4.5, "minus_T_times_entropy": 12.9}, "the_same_rise_by_the_structures'_B3LYP-D4_kJ_per_mol": 72.7}, "rates": [{"celsius": 25, "barrier_by_ωB97M-V_kJ_per_mol": 55.3, "log10_of_the_rate_per_second_with_1_mol_per_L_of_etchant": {"ωB97M-V": 3.1, "PBE0-D3(BJ)": 2.1, "r²SCAN-D4": 3.1, "LC-ωPBE-D3(BJ)": 2.3, "ωB97M-V in C-PCM": 4.7}, "log10_of_the_dilute_rate_constant_from_the_separate_reactants_by_ωB97M-V_L_per_mol_s": 6.2}, {"celsius": 80, "barrier_by_ωB97M-V_kJ_per_mol": 57.0, "log10_of_the_rate_per_second_with_1_mol_per_L_of_etchant": {"ωB97M-V": 4.4, "PBE0-D3(BJ)": 3.6, "r²SCAN-D4": 4.4, "LC-ωPBE-D3(BJ)": 3.8, "ωB97M-V in C-PCM": 5.7}}], "another_path": {"mechanism": "associative: the centre takes a new group, and the bond breaks afterwards", "points": ["the reactants' complex", "saddle 1", "intermediate 1", {"point": "saddle 4", "what": "Between the two ends of its descents, Si2–H5 breaks, H10 moves from O1 to O9 and H23 moves from O9 to H5.", "unstable_mode_per_cm": "1090i", "that_mode_mostly_changes": ["H5–H23", "O9–H23"], "free_energy_at_25_C_kJ_per_mol": {"ωB97M-V": 43.5, "PBE0-D3(BJ)": 42.2, "r²SCAN-D4": 31.8, "LC-ωPBE-D3(BJ)": 51.0, "ωB97M-V in C-PCM": 31.6}, "energy_without_thermal_terms_by_ωB97M-V_kJ_per_mol": -12.8, "centre": "Si2", "centre's_charge": 1.0, "centre's_neighbours": [{"atoms": "Si2–H5", "group": "H, which leaves", "length_ang": 2.401, "bond_order": 0.13, "charge": -0.4}, {"atoms": "Si2–O1", "group": "OH", "length_ang": 1.667, "bond_order": 0.73, "charge": -0.9, "hydrogen_bonds_accepted": 1, "angle_from_the_leaving_atom": 84}, {"atoms": "Si2–Si3", "group": "SiH₃", "length_ang": 2.344, "bond_order": 0.93, "charge": 0.32, "angle_from_the_leaving_atom": 67}, {"atoms": "Si2–Sn4", "group": "SnH₃", "length_ang": 2.583, "bond_order": 0.89, "charge": 0.4, "angle_from_the_leaving_atom": 72}, {"atoms": "Si2–O6", "group": "OH", "length_ang": 1.687, "bond_order": 0.67, "charge": -0.92, "hydrogen_bonds_accepted": 0, "angle_from_the_leaving_atom": 178}], "other_changing_bonds": [{"atoms": "H5–H23", "length_ang": 1.089, "bond_order": 0.41}, {"atoms": "O9–H10", "length_ang": 1.68, "bond_order": 0.13}, {"atoms": "O9–H23", "length_ang": 1.165, "bond_order": 0.47}]}, "the products' complex"], "barrier_at_25_C_kJ_per_mol": {"ωB97M-V": 61.1, "PBE0-D3(BJ)": 61.2, "r²SCAN-D4": 53.7, "LC-ωPBE-D3(BJ)": 64.1, "ωB97M-V in C-PCM": 49.7}}, "net_reaction": {"about": "That bond's reaction with the neutral reagent, between separate molecules in the continuum with no explicit water, each at 1 mol/L but for water, which is pure. Against eight measured equilibria, ωB97M-V's net reactions are 28 kJ/mol (109%) too favourable for the four in which HF replaces a borate's OH, and 6 (47%) off on average for the rest.", "smiles": "O + O[SiH]([SiH3])[SnH3] >> O[Si](O)([SiH3])[SnH3] + [H][H]", "free_energy_at_25_C_kJ_per_mol": {"ωB97M-V": -74.1, "PBE0-D3(BJ)": -65.3, "r²SCAN-D4": -77.3, "LC-ωPBE-D3(BJ)": -69.8, "CCSD(T)": -71.7, "ωB97M-V in C-PCM": -81.7}, "energy_without_thermal_terms_by_ωB97M-V_kJ_per_mol": -61.2}, "starts_in_the_search": 8703, "series": ["Si(SiH₃)(OH)R–H, in which what changes is the group R on the centre", "Si(SiH₃)(SnH₃)(OH)–H with each etchant"], "structures_ang": {"the separate cluster": ["O 0.181 2.205 0.418", "Si -0.113 0.792 -0.434", "Si -2.020 -0.322 0.376", "Sn 1.940 -0.792 -0.400", "H 0.368 2.132 1.366", "H -0.350 1.253 -1.826", "H -2.270 -1.538 -0.446", "H -1.803 -0.744 1.786", "H -3.230 0.543 0.328", "H 3.353 -0.014 -0.996", "H 2.283 -1.332 1.196", "H 1.662 -2.184 -1.368"], "the reactants' complex": ["O 1.168 0.355 -0.227", "Si 0.288 1.003 0.962", "Si -1.282 2.593 0.211", "Sn -1.061 -0.813 2.250", "H 1.120 1.687 2.006", "O -0.295 -0.155 -2.455", "O 1.447 -2.262 -0.177", "O 3.124 1.722 -1.372", "O -1.029 -2.689 -1.283", "H 2.726 2.127 -2.156", "H -2.350 1.962 -0.614", "H -1.949 3.255 1.369", "H -0.658 3.663 -0.619", "H -2.295 -1.551 1.291", "H -0.085 -2.124 2.812", "H -1.878 -0.213 3.650", "H 0.263 0.082 -1.667", "H 1.456 -2.520 0.756", "H 1.390 -1.255 -0.167", "H 2.374 1.215 -0.940", "H -0.145 -2.612 -0.841", "H -0.667 -1.023 -2.198", "H -1.662 -2.447 -0.589"], "saddle 1": ["O 0.724 0.734 1.531", "Si -0.252 -0.633 1.545", "Si -2.533 -0.344 1.113", "Sn 0.746 -2.755 0.479", "H -0.162 -0.906 3.025", "O -0.868 2.521 -1.118", "O 2.135 0.150 -1.708", "O 1.917 2.825 -0.884", "O -0.302 0.015 -0.851", "H 0.831 1.122 0.648", "H -2.989 -1.135 -0.061", "H -2.842 1.090 0.850", "H -3.391 -0.761 2.265", "H 0.853 -4.115 1.547", "H -0.143 -3.318 -0.888", "H 2.358 -2.492 -0.082", "H -1.390 2.772 -0.343", "H 2.638 -0.482 -1.173", "H 2.135 1.908 -1.164", "H -0.721 1.513 -1.024", "H 0.935 2.849 -0.944", "H 1.168 0.035 -1.396", "H -0.846 -0.594 -1.369"], "intermediate 1": ["O 1.006 0.760 1.387", "Si -0.041 -0.551 1.120", "Si 0.675 -2.769 0.736", "Sn -2.660 -0.344 1.235", "H -0.021 -0.820 2.647", "O -0.862 2.414 -1.249", "O 2.334 0.116 -1.872", "O 1.911 2.644 -0.721", "O -0.072 -0.100 -0.673", "H 1.263 1.311 0.623", "H 2.116 -2.947 1.104", "H 0.548 -3.314 -0.651", "H -0.083 -3.701 1.627", "H -3.409 -1.324 2.463", "H -3.208 1.258 1.640", "H -3.594 -0.704 -0.190", "H -1.415 2.720 -0.515", "H 2.215 0.030 -2.830", "H 2.187 1.856 -1.239", "H -0.654 1.465 -1.031", "H 0.962 2.752 -0.951", "H 1.433 -0.045 -1.482", "H -0.632 -0.709 -1.178"], "saddle 2": ["O 0.969 -0.865 0.619", "Si 0.774 0.465 -0.364", "Si 2.026 0.275 -2.353", "Sn -1.769 0.859 -0.711", "H -0.593 -1.824 -2.374", "O 1.408 1.752 0.462", "O -0.224 2.299 2.571", "O -0.297 -0.410 3.048", "O 0.030 -3.075 -0.475", "H 0.622 -1.742 0.263", "H 1.216 0.669 -3.535", "H 3.207 1.185 -2.294", "H 2.533 -1.107 -2.556", "H -2.731 -0.460 -0.162", "H -2.321 2.235 0.190", "H -2.222 1.169 -2.342", "H 0.879 2.052 1.248", "H -1.058 2.534 2.135", "H -0.340 1.352 2.836", "H 0.152 -0.669 2.208", "H -1.185 -0.791 2.982", "H -0.278 -2.551 -1.343", "H -0.799 -3.352 -0.053"], "intermediate 2": ["O 0.067 -0.932 1.458", "Si -0.902 -1.054 0.140", "Si -1.621 -3.286 -0.007", "Sn 0.386 -0.405 -2.030", "H 1.526 0.888 1.744", "O -2.281 -0.149 0.255", "O 0.664 2.752 0.368", "O 3.472 0.158 0.324", "O -2.031 2.521 0.297", "H 0.710 -0.113 1.573", "H -2.516 -3.479 -1.180", "H -0.451 -4.192 -0.170", "H -2.364 -3.706 1.214", "H 0.919 1.232 -2.128", "H -0.600 -0.645 -3.429", "H 1.791 -1.370 -2.285", "H -2.207 0.846 0.272", "H 0.896 2.480 -0.536", "H 1.018 1.997 0.939", "H 2.707 0.451 0.900", "H 4.259 0.458 0.802", "H -1.047 2.653 0.365", "H -2.395 2.895 1.114"], "saddle 3": ["O -0.242 -1.346 1.097", "Si -1.104 -0.755 -0.148", "Si -2.209 -2.505 -1.262", "Sn 0.466 0.503 -1.807", "H 1.694 -0.339 1.633", "O -2.301 0.307 0.298", "O 1.074 2.050 2.116", "O 3.379 -1.436 0.035", "O -1.322 2.714 1.014", "H 0.755 -0.820 1.379", "H -2.976 -2.002 -2.436", "H -1.222 -3.501 -1.761", "H -3.165 -3.220 -0.368", "H -0.367 1.023 -3.230", "H 1.771 -0.470 -2.393", "H 1.212 1.926 -1.179", "H -0.441 2.492 1.413", "H 1.051 2.114 3.083", "H 1.314 1.098 1.932", "H 2.723 -1.017 0.648", "H 3.018 -1.252 -0.847", "H -1.997 1.215 0.569", "H -1.113 3.222 0.214"], "the products' complex": ["O -0.470 1.830 1.518", "Si 0.661 0.949 0.656", "Si 2.593 2.298 0.656", "Sn -0.278 0.794 -1.787", "H -1.416 -3.226 -1.421", "O 0.910 -0.530 1.211", "O -1.343 -1.859 1.517", "O -2.827 0.419 1.229", "O 1.878 -2.286 -0.556", "H -1.377 1.436 1.492", "H 3.653 1.671 -0.184", "H 3.163 2.484 2.022", "H 2.327 3.652 0.093", "H -0.163 2.243 -2.731", "H 0.482 -0.412 -2.772", "H -1.963 0.388 -1.845", "H -1.634 -2.504 -1.526", "H -1.436 -2.408 0.724", "H -0.454 -1.392 1.404", "H -2.989 0.503 0.276", "H -2.383 -0.464 1.325", "H 1.527 -1.622 0.106", "H 1.540 -1.967 -1.407"], "saddle 4": ["O -1.212 0.530 0.032", "Si -0.030 0.652 -1.137", "Si 1.200 2.646 -1.066", "Sn 1.470 -1.449 -1.219", "H 1.476 0.741 0.730", "O -1.056 0.646 -2.477", "O -1.098 -2.143 2.656", "O -2.412 -1.958 0.132", "O 0.007 0.374 2.390", "H -0.884 0.533 0.975", "H 2.658 2.362 -1.131", "H 0.892 3.541 -2.229", "H 0.911 3.447 0.154", "H 1.270 -2.460 0.162", "H 3.145 -1.045 -1.290", "H 1.197 -2.489 -2.583", "H -0.625 0.673 -3.345", "H -0.688 -1.246 2.644", "H -1.599 -2.176 1.814", "H -3.375 -1.869 0.192", "H -2.077 -1.036 0.031", "H -0.004 1.151 2.970", "H 0.834 0.576 1.594"]}, "run_times": ["search by a learned potential (OrbMol-v2) plus a model of solvation, 4 runs (11 to 23 atoms): 74 to 1,178 s each on 16 vCPUs (AMD EPYC, Intel Xeon).", "convergence of saddles, with the descents to their ends, by B3LYP-D4 in C-PCM water, in PySCF, 4 runs (23 atoms): 520 to 772 s each on 8 vCPUs (AMD EPYC, Intel Xeon).", "relaxation of the lowest candidates by B3LYP-D4 in C-PCM water, in PySCF, 5 runs (23 atoms): 67 to 423 s each on 8 vCPUs (AMD EPYC, Intel Xeon).", "vibrations by B3LYP-D4 in C-PCM water, in PySCF, 9 runs (13 to 23 atoms): 119 to 713 s each on 16 vCPUs (AMD EPYC, Intel Xeon).", "relaxation of the lowest candidates by B3LYP-D4 in C-PCM water, in PySCF, 5 runs (2 to 13 atoms): 12 to 203 s each on 4 vCPUs (AMD EPYC).", "vibrations by B3LYP-D4 in C-PCM water, in PySCF, 4 runs (2 to 12 atoms): 4 to 237 s each on 4 vCPUs (AMD EPYC).", "search by a learned potential (OrbMol-v2) plus a model of solvation, 2 runs (2 to 3 atoms): 10 to 13 s each on 4 vCPUs (AMD EPYC).", "def2-TZVPD single points in PySCF, in four functionals in SMD water, and in ωB97M-V also in C-PCM and a vacuum, 13 runs (2 to 23 atoms): 5 to 625 s each on 4 vCPUs (AMD EPYC, Intel Xeon)."]}